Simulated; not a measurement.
{"formula": "ScHf2Sb", "space_group": "Cmcm", "property": "Bader charges", "method": {"name": "r²SCAN, with Bader's analysis of the density", "program": "our DFT code", "known_error": "In our tests on over 100 crystals, our DFT code's and VASP's mean charges of an element differed by 0.01 e in the median, and by about 0.3 e at most, in perchlorates, where our DFT code's match a calculation with all the electrons."}, "notes": ["Sites are numbered by element in the order of the structure's list, and are given only where an element's atoms differ by 0.05 e or more.", "A Bader charge is not an oxidation state: in a salt it's usually smaller, and in an alloy it also counts how the atoms share the space.", "Our own script averages the atoms' charges, and gives any maximum of the density on a bond between two like atoms of a non-metal or metalloid to those atoms.", "Electrons between the atoms, as in an electride, count as an atom's unless the density has a maximum there.", "The values leave out spin–orbit coupling."], "structure": {"cell": {"a": 4.237, "b": 20.394, "c": 4.251}, "sites": [["Sc", "4c", 0, 0.191, 0.25], ["Hf", "4c", 0, 0.5538, 0.25], ["Hf", "4c", 0, 0.9444, 0.25], ["Sb", "4c", 0, 0.3339, 0.25]], "relaxed_in": "r²SCAN", "starting_structure": "a calculated one from the Alexandria database"}, "values": {"mean_charges_e": {"Sc": 1.44, "Hf": 0.26, "Sb": -1.97}, "charges_of_unlike_sites_e": {"Hf1": 0.19, "Hf2": 0.34}, "mean_basin_volumes_Å3": {"Sc": 13.4, "Hf": 20.4, "Sb": 37.6}}, "ground_state": {"method": "r²SCAN", "program": "our DFT code", "energy_above_hull_meV_per_atom": 0, "magnetic_order": "none"}, "run_times": {"this_property": ["Our DFT code, r²SCAN single point with Bader charges (8 atoms, 480 k-points): 76 s on 4 vCPUs (AMD EPYC)."]}}